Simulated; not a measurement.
{"material": "LaPt₂ on Ge(110)", "family": "metallic compounds on silicon and germanium", "design": {"semiconductor": "Ge", "face": "(110)", "contact": "LaPt2"}, "name": "LaPt₂ on Ge(110)", "semiconductor": "Ge", "semiconductor_face": "(110)", "contact": "LaPt2", "contact_structure": "relaxed from COD 1523578", "contact_space_group": "Fd-3m", "spin": "none, so any magnetic order is left out", "terminating_element": null, "segregated_element": null, "method": "Periodic cells of alternating semiconductor and contact, each with two interfaces and its own orientation of the contact, which takes the strain. The learned potential PET-MAD chose each cell's endings and arrangement. Our DFT code then relaxed all but the semiconductor's middle in r²SCAN (PAW, 480 eV). A barrier joins r²SCAN's Fermi level to the bulk's HSE06 band edges through the electrostatic potential in that middle, with spin–orbit coupling in the valence edge. It and the interface energy are means of the cell's two interfaces. The interface energy is against the bulk semiconductor and the strained contact, whose strain energy is the learned potential's, at the chemical potentials given, which are in the middle of any range that is left free, and against the pure element for any added atoms. That with no reservoir has each cell at the potentials that favour it least, of those that the two crystals allow. A relaxation has settled once its forces are under 0.12 eV/Å and the next step promises under 0.03 eV, or once they are under 0.35 eV/Å and two steps have gained under 0.03 eV.", "check_against_measurements": {"summary": "This method failed its comparison with measurements on such contacts. Against published barriers of 12 compound contacts on Si and Ge, half of them sputtered nitrides and most with one reading, it was 0.30 eV off (root mean square). The difference between two contacts was 0.36 eV off, which is worse than the 0.26 eV of predicting none, and had the right sign in only 7 of 18 pairs that differ by 0.2 eV or more. Three of the nitrides, including the worst miss, had an amorphous layer at the interface, which the calculation lacks, but it fails without them too. SiGe and interface energies are unchecked. So these values are this method's, and aren't known to be a real contact's.", "properties": {}}, "known_limit": "In the comparison with measurements, six of the seven contacts on Ge whose electron barriers were calculated under 0.35 eV measure 0.49 to 0.60 eV. So a low calculated electron barrier on Ge, or a high one for holes, is probably not a real contact's.", "notes": ["every interface is clean and at 0 K; the search lets the outer 3 to 4 Å of each crystal mix, which for a reactive metal can take up most or all of the contact, as that may be only 11 Å thick", "the search is short and can miss the lowest arrangement, and the barriers have no image lowering or band bending", "the k-mesh is shifted to leave out the zone's centre, so states at a band's very edge aren't sampled; a negative barrier means that the Fermi level lies in the band, and its size is rough", "VASP supplied the band edges' small steps from the k-mesh to the true extrema, and the spin–orbit shift"], "caution": "Some of these results are doubtful; see the notes after them.", "electron_barrier_eV": 0.51, "hole_barrier_eV": 0.14, "hse06_band_gap_eV": 0.65, "interface_energy_J_per_m2": 0.43, "interface_energy_with_no_reservoir_J_per_m2": 0.69, "values_are": "means over the cells", "cells_without_a_result": 0, "barrier_standard_error_eV": 0.08, "barrier_standard_error_is": "from the 0.14 eV by which such a contact's cells usually scatter", "chemical_potentials_against_the_elements_eV": {"Ge": 0.0, "La": -1.74, "Pt": -0.87}, "cells": [{"contact_face": "(110)", "contact_strains_percent": [2.6, 2.6], "area_angstrom2": 45.6, "formula": "Ge51La11Pt20", "electron_barrier_eV": 0.61, "hole_barrier_eV": 0.04, "interface_energy_J_per_m2": 0.38, "rough_electron_barriers_at_the_semiconductors_upper_and_lower_faces_from_the_field_in_its_middle_eV": [0.75, 0.48], "depth_of_the_deepest_atom_whose_bonding_differs_from_the_bulks_angstrom": 3.8, "k_mesh": [6, 4, 1], "largest_force_eV_per_angstrom": 0.065, "relaxation_settled": true, "thickest_mixed_layer_angstrom": 2.9, "contact_atoms": 31, "contact_atoms_over_3.6_angstrom_from_the_semiconductors": 14, "structure_from_the_learned_potential": {"lattice_angstrom": [[0.0, 5.676, 0.0], [-8.027, 0.0, 0.0], [1.545, 0.481, 39.308]], "species": ["Pt", "Pt", "La", "La", "Pt", "Pt", "Ge", "Ge", "La", "Ge", "Pt", "Pt", "Ge", "La", "Ge", "Ge", "Ge", "Ge", "Ge", "Ge", "Ge", "Ge", "Ge", "Ge", "Ge", "Ge", "Ge", "Ge", "Ge", "Ge", "Ge", "Ge", "Ge", "Ge", "Ge", "Ge", "Ge", "Ge", "Ge", "Ge", "Ge", "Ge", "Ge", "Ge", "Ge", "Ge", "Ge", "Ge", "Ge", "Ge", "Ge", "Ge", "Ge", "Ge", "Ge", "Ge", "Ge", "La", "Ge", "Pt", "Ge", "Ge", "Pt", "Ge", "La", "La", "Pt", "Pt", "Pt", "Pt", "Pt", "La", "Pt", "La", "Pt", "Pt", "Pt", "La", "Pt", "La", "Pt", "Pt"], "cartesian_positions_angstrom": [[-5.865, 5.289, -16.525], [-5.986, 2.439, -16.454], [-0.836, 1.068, -16.33], [-3.147, 3.791, -16.277], [-0.08, 4.025, -15.262], [-3.678, 0.868, -15.128], [-7.34, 2.235, -13.812], [-1.816, 5.028, -13.734], [-5.918, 5.192, -13.444], [-2.676, 2.161, -13.329], [-5.06, 2.411, -12.747], [-0.878, 1.023, -11.935], [-7.178, 2.718, -11.254], [-2.359, 3.918, -10.846], [-7.467, 5.127, -10.474], [-4.95, 5.275, -10.28], [-4.86, 2.015, -10.241], [-2.31, 1.054, -9.791], [0.041, 4.282, -8.132], [-4.101, 4.32, -8.04], [-5.994, 2.778, -8.038], [-2.003, 2.83, -8.004], [-6.02, 1.419, -6.02], [-2.007, 1.419, -6.02], [-4.013, 0.0, -6.02], [0.0, 0.0, -6.02], [-4.013, 4.257, -4.013], [0.0, 4.257, -4.013], [-2.007, 2.838, -4.013], [-6.02, 2.838, -4.013], [-2.007, 1.419, -2.007], [-6.02, 1.419, -2.007], [0.0, 0.0, -2.007], [-4.013, 0.0, -2.007], [0.0, 4.257, 0.0], [-4.013, 4.257, 0.0], [-6.02, 2.838, 0.0], [-2.007, 2.838, 0.0], [-6.02, 1.419, 2.007], [-2.007, 1.419, 2.007], [-4.013, 0.0, 2.007], [0.0, 0.0, 2.007], [-4.013, 4.257, 4.013], [0.0, 4.257, 4.013], [-2.007, 2.838, 4.013], [-6.02, 2.838, 4.013], [-2.007, 1.419, 6.02], [-6.02, 1.419, 6.02], [0.0, 0.0, 6.02], [-4.013, 0.0, 6.02], [-7.978, 4.209, 7.975], [-4.08, 4.204, 8.011], [-2.048, 2.832, 7.993], [-5.994, 2.645, 8.182], [0.042, 0.077, 10.014], [-2.235, 1.441, 10.032], [-3.674, 5.085, 10.3], [-7.614, 2.833, 10.788], [-5.705, 0.27, 11.497], [-2.526, 3.299, 11.747], [-4.92, 2.931, 11.908], [-0.831, 5.058, 12.426], [-6.454, 4.398, 13.325], [-1.917, 1.601, 13.497], [-3.359, 4.399, 14.512], [-5.623, 1.52, 14.604], [-0.311, 2.974, 14.889], [-0.337, 0.103, 14.908], [-2.59, 1.574, 15.9], [-6.261, 4.386, 16.048], [-4.383, 2.985, 17.42], [-7.434, 1.58, 17.511], [-4.38, 0.149, 17.429], [-1.417, 4.411, 17.457], [-2.336, 1.573, 18.707], [-6.418, 4.403, 18.737], [-0.381, 0.148, 20.158], [-3.42, 4.409, 20.134], [-0.377, 3.0, 20.169], [-5.349, 1.605, 20.147], [-6.368, 4.45, 21.408], [-2.392, 1.576, 21.451]]}, "structure_relaxed_in_r2scan": {"lattice_angstrom": [[0.0, 5.676, 0.0], [-8.027, 0.0, 0.0], [1.644, 0.418, 39.279]], "species": ["Pt", "Pt", "La", "La", "Pt", "Pt", "Ge", "Ge", "La", "Ge", "Pt", "Pt", "Ge", "La", "Ge", "Ge", "Ge", "Ge", "Ge", "Ge", "Ge", "Ge", "Ge", "Ge", "Ge", "Ge", "Ge", "Ge", "Ge", "Ge", "Ge", "Ge", "Ge", "Ge", "Ge", "Ge", "Ge", "Ge", "Ge", "Ge", "Ge", "Ge", "Ge", "Ge", "Ge", "Ge", "Ge", "Ge", "Ge", "Ge", "Ge", "Ge", "Ge", "Ge", "Ge", "Ge", "Ge", "La", "Ge", "Pt", "Ge", "Ge", "Pt", "Ge", "La", "La", "Pt", "Pt", "Pt", "Pt", "Pt", "La", "Pt", "La", "Pt", "Pt", "Pt", "La", "Pt", "La", "Pt", "Pt"], "cartesian_positions_angstrom": [[-5.975, 5.415, -16.54], [-6.033, 2.564, -16.645], [-0.93, 1.155, -16.294], [-3.197, 4.018, -16.268], [-0.014, 3.964, -15.253], [-4.011, 1.254, -15.197], [-7.4, 2.147, -13.756], [-1.706, 4.894, -13.695], [-5.918, 5.106, -13.465], [-2.693, 2.132, -13.368], [-5.091, 2.301, -12.668], [-0.904, 0.93, -11.917], [-7.229, 2.63, -11.202], [-2.346, 3.834, -10.865], [-7.439, 5.071, -10.474], [-4.934, 5.232, -10.33], [-4.877, 1.988, -10.167], [-2.287, 0.978, -9.72], [0.04, 4.274, -8.118], [-4.083, 4.329, -8.052], [-5.974, 2.809, -8.005], [-1.995, 2.815, -7.998], [-6.02, 1.419, -6.02], [-2.007, 1.419, -6.02], [-4.013, 0.0, -6.02], [0.0, 0.0, -6.02], [-4.013, 4.257, -4.013], [0.0, 4.257, -4.013], [-2.007, 2.838, -4.013], [-6.02, 2.838, -4.013], [-2.007, 1.419, -2.007], [-6.02, 1.419, -2.007], [0.0, 0.0, -2.007], [-4.013, 0.0, -2.007], [0.0, 4.257, 0.0], [-4.013, 4.257, 0.0], [-6.02, 2.838, 0.0], [-2.007, 2.838, 0.0], [-6.02, 1.419, 2.007], [-2.007, 1.419, 2.007], [-4.013, 0.0, 2.007], [0.0, 0.0, 2.007], [-4.013, 4.257, 4.013], [0.0, 4.257, 4.013], [-2.007, 2.838, 4.013], [-6.02, 2.838, 4.013], [-2.007, 1.419, 6.02], [-6.02, 1.419, 6.02], [0.0, 0.0, 6.02], [-4.013, 0.0, 6.02], [-7.995, 4.172, 7.964], [-4.107, 4.217, 8.029], [-2.083, 2.83, 7.988], [-6.001, 2.594, 8.195], [0.003, 0.065, 9.944], [-2.205, 1.469, 10.049], [-3.669, 5.118, 10.308], [-7.574, 2.822, 10.82], [-5.76, 0.246, 11.439], [-2.499, 3.307, 11.795], [-4.928, 3.196, 11.881], [-0.807, 5.078, 12.414], [-6.464, 4.485, 13.395], [-1.982, 1.555, 13.515], [-3.314, 4.417, 14.605], [-5.576, 1.58, 14.508], [-0.318, 3.029, 14.824], [-0.312, 0.173, 14.95], [-2.516, 1.622, 15.979], [-6.27, 4.396, 16.064], [-4.368, 3.015, 17.403], [-7.409, 1.61, 17.45], [-4.38, 0.181, 17.38], [-1.334, 4.453, 17.455], [-2.352, 1.595, 18.712], [-6.364, 4.424, 18.744], [-0.363, 0.168, 20.104], [-3.397, 4.407, 20.106], [-0.35, 3.011, 20.156], [-5.358, 1.618, 20.098], [-6.401, 4.523, 21.393], [-2.326, 1.546, 21.407]]}}, {"contact_face": "(100)", "contact_strains_percent": [2.6, -3.2], "area_angstrom2": 91.1, "formula": "Ge100La24Pt45", "electron_barrier_eV": 0.55, "hole_barrier_eV": 0.1, "interface_energy_J_per_m2": 0.43, "k_mesh": [6, 2, 1], "largest_force_eV_per_angstrom": 0.058, "relaxation_settled": true, "thickest_mixed_layer_angstrom": 3.1, "contact_atoms": 69, "contact_atoms_over_3.6_angstrom_from_the_semiconductors": 37, "structure_from_the_learned_potential": {"lattice_angstrom": [[0.0, 5.676, 0.0], [-16.053, 0.0, 0.0], [7.268, -1.188, 40.934]], "species": ["Pt", "Pt", "Pt", "Pt", "Pt", "Pt", "La", "La", "La", "Pt", "Pt", "Pt", "Pt", "Pt", "Pt", "Ge", "Ge", "Ge", "La", "Ge", "La", "La", "Ge", "Pt", "Pt", "Ge", "Ge", "Ge", "Ge", "Ge", "Ge", "Ge", "Ge", "Ge", "Ge", "Ge", "Ge", "Ge", "Ge", "Ge", "Ge", "Ge", "Ge", "Ge", "Ge", "Ge", "Ge", "Ge", "Ge", "Ge", "Ge", "Ge", "Ge", "Ge", "Ge", "Ge", "Ge", "Ge", "Ge", "Ge", "Ge", "Ge", "Ge", "Ge", "Ge", "Ge", "Ge", "Ge", "Ge", "Ge", "Ge", "Ge", "Ge", "Ge", "Ge", "Ge", "Ge", "Ge", "Ge", "Ge", "Ge", "Ge", "Ge", "Ge", "Ge", "Ge", "Ge", "Ge", "Ge", "Ge", "Ge", "Ge", "Ge", "Ge", "Ge", "Ge", "Ge", "Ge", "Ge", "Ge", "Ge", "Ge", "Ge", "Ge", "Ge", "Ge", "Ge", "Ge", "Ge", "Ge", "Ge", "Ge", "Ge", "Ge", "La", "Pt", "Ge", "La", "Ge", "Ge", "Ge", "La", "Pt", "Ge", "Pt", "Pt", "Pt", "Pt", "Pt", "Ge", "La", "La", "La", "Pt", "Pt", "Pt", "Pt", "Pt", "Pt", "La", "La", "La", "Pt", "Pt", "Pt", "Pt", "Pt", "Pt", "La", "La", "La", "Pt", "Pt", "Pt", "Pt", "Pt", "Pt", "La", "La", "La", "Pt", "Pt", "Pt", "Pt", "Pt", "Pt", "La", "La", "La"], "cartesian_positions_angstrom": [[-0.535, 5.688, -17.199], [-13.922, 5.673, -17.083], [-3.194, 5.598, -17.11], [-8.515, 5.659, -16.875], [-5.86, 5.627, -16.941], [-11.278, 5.722, -16.793], [-1.862, 2.827, -15.743], [-7.028, 2.929, -15.345], [-12.684, 2.927, -15.161], [-15.361, 1.411, -15.21], [-4.412, 1.459, -15.17], [-15.391, 4.372, -15.171], [-9.71, 1.487, -14.893], [-9.812, 4.28, -14.855], [-4.383, 4.436, -14.912], [-11.68, 0.205, -14.206], [-15.624, 2.89, -13.245], [-4.08, 2.669, -13.095], [-2.169, 5.471, -12.832], [-9.678, 2.79, -12.702], [-8.251, 5.725, -12.694], [-14.346, 5.699, -12.644], [-5.268, 4.956, -12.536], [-11.528, 4.336, -12.324], [-1.762, 2.594, -12.268], [-6.484, 2.741, -12.059], [-13.372, 2.76, -11.996], [-11.929, 5.602, -10.207], [-4.087, 0.036, -10.189], [-9.94, 1.414, -10.183], [-0.08, 5.603, -10.16], [-2.017, 1.504, -10.06], [-6.123, 1.435, -9.967], [-13.984, 1.409, -9.947], [-7.996, 5.501, -9.865], [-4.04, 4.315, -8.106], [-10.045, 2.78, -8.093], [-0.004, 4.286, -8.074], [-11.986, 4.293, -8.085], [-2.035, 2.873, -8.026], [-14.013, 2.884, -8.003], [-6.011, 2.853, -7.987], [-8.049, 4.173, -7.899], [-14.047, 1.419, -6.02], [-10.033, 1.419, -6.02], [-6.02, 1.419, -6.02], [-2.007, 1.419, -6.02], [-12.04, 0.0, -6.02], [-8.027, 0.0, -6.02], [-4.013, 0.0, -6.02], [0.0, 0.0, -6.02], [-12.04, 4.257, -4.013], [-8.027, 4.257, -4.013], [-4.013, 4.257, -4.013], [0.0, 4.257, -4.013], [-10.033, 2.838, -4.013], [-6.02, 2.838, -4.013], [-2.007, 2.838, -4.013], [-14.047, 2.838, -4.013], [-10.033, 1.419, -2.007], [-6.02, 1.419, -2.007], [-2.007, 1.419, -2.007], [-14.047, 1.419, -2.007], [-8.027, 0.0, -2.007], [-4.013, 0.0, -2.007], [0.0, 0.0, -2.007], [-12.04, 0.0, -2.007], [-8.027, 4.257, 0.0], [-4.013, 4.257, 0.0], [0.0, 4.257, 0.0], [-12.04, 4.257, 0.0], [-6.02, 2.838, 0.0], [-2.007, 2.838, 0.0], [-14.047, 2.838, 0.0], [-10.033, 2.838, 0.0], [-6.02, 1.419, 2.007], [-2.007, 1.419, 2.007], [-14.047, 1.419, 2.007], [-10.033, 1.419, 2.007], [-4.013, 0.0, 2.007], [0.0, 0.0, 2.007], [-12.04, 0.0, 2.007], [-8.027, 0.0, 2.007], [-4.013, 4.257, 4.013], [0.0, 4.257, 4.013], [-12.04, 4.257, 4.013], [-8.027, 4.257, 4.013], [-2.007, 2.838, 4.013], [-14.047, 2.838, 4.013], [-10.033, 2.838, 4.013], [-6.02, 2.838, 4.013], [-2.007, 1.419, 6.02], [-14.047, 1.419, 6.02], [-10.033, 1.419, 6.02], [-6.02, 1.419, 6.02], [0.0, 0.0, 6.02], [-12.04, 0.0, 6.02], [-8.027, 0.0, 6.02], [-4.013, 0.0, 6.02], [-3.938, 4.21, 7.959], [-10.104, 2.979, 7.974], [-8.044, 4.294, 8.068], [-13.9, 2.75, 8.045], [-15.989, 4.152, 8.097], [-6.014, 2.845, 8.07], [-12.126, 4.45, 8.089], [-1.972, 2.722, 8.135], [-12.931, 0.967, 9.636], [-4.144, 5.447, 10.033], [-10.396, 1.606, 9.982], [-6.142, 1.358, 10.084], [-8.43, 0.119, 10.028], [-16.076, 4.973, 10.453], [-2.66, 1.759, 10.463], [-11.956, 4.142, 11.291], [-14.3, 0.707, 11.609], [-15.038, 3.073, 11.679], [-6.454, 4.236, 11.811], [-9.27, 2.48, 12.081], [-0.814, 1.392, 12.208], [-4.704, 1.64, 12.312], [-2.517, 4.34, 12.436], [-9.254, 5.069, 12.248], [-14.078, 4.653, 13.486], [-0.216, 3.117, 14.064], [-5.108, 0.09, 14.17], [-5.152, 3.067, 14.254], [-16.181, 0.216, 14.206], [-10.516, 2.987, 14.154], [-10.632, 5.613, 14.236], [-13.253, 1.836, 14.43], [-7.815, 1.474, 14.631], [-2.656, 1.574, 15.18], [-14.609, 4.442, 15.984], [-9.242, 4.624, 16.105], [-6.593, 4.478, 16.121], [-3.922, 4.454, 16.27], [-11.975, 4.544, 16.069], [-1.252, 4.424, 16.242], [-15.855, 1.64, 17.031], [-10.635, 1.699, 16.987], [-5.369, 1.647, 17.178], [-13.347, 3.052, 17.997], [-7.957, 3.082, 18.044], [-2.558, 3.022, 18.16], [-13.368, 0.208, 18.035], [-7.895, 0.258, 18.069], [-2.555, 0.232, 18.154], [-15.998, 4.467, 19.049], [-10.657, 4.53, 18.925], [-5.218, 4.49, 19.096], [-11.961, 1.658, 19.905], [-6.597, 1.675, 20.089], [-1.249, 1.627, 20.122], [-14.635, 1.631, 20.079], [-9.282, 1.649, 19.989], [-3.917, 1.647, 20.078], [-13.334, 4.478, 21.032], [-7.965, 4.5, 21.01], [-2.559, 4.497, 21.194], [-10.701, 0.248, 21.888], [-5.188, 0.236, 22.038], [-16.0, 0.221, 22.096], [-10.665, 3.041, 21.882], [-5.17, 3.081, 22.049], [-16.002, 3.03, 22.088], [-13.351, 1.653, 22.998], [-7.842, 1.666, 22.96], [-2.612, 1.673, 23.234]]}, "structure_relaxed_in_r2scan": {"lattice_angstrom": [[0.0, 5.676, 0.0], [-16.053, 0.0, 0.0], [7.308, -1.116, 40.823]], "species": ["Pt", "Pt", "Pt", "Pt", "Pt", "Pt", "La", "La", "La", "Pt", "Pt", "Pt", "Pt", "Pt", "Pt", "Ge", "Ge", "Ge", "La", "Ge", "La", "La", "Ge", "Pt", "Pt", "Ge", "Ge", "Ge", "Ge", "Ge", "Ge", "Ge", "Ge", "Ge", "Ge", "Ge", "Ge", "Ge", "Ge", "Ge", "Ge", "Ge", "Ge", "Ge", "Ge", "Ge", "Ge", "Ge", "Ge", "Ge", "Ge", "Ge", "Ge", "Ge", "Ge", "Ge", "Ge", "Ge", "Ge", "Ge", "Ge", "Ge", "Ge", "Ge", "Ge", "Ge", "Ge", "Ge", "Ge", "Ge", "Ge", "Ge", "Ge", "Ge", "Ge", "Ge", "Ge", "Ge", "Ge", "Ge", "Ge", "Ge", "Ge", "Ge", "Ge", "Ge", "Ge", "Ge", "Ge", "Ge", "Ge", "Ge", "Ge", "Ge", "Ge", "Ge", "Ge", "Ge", "Ge", "Ge", "Ge", "Ge", "Ge", "Ge", "Ge", "Ge", "Ge", "Ge", "Ge", "Ge", "Ge", "Ge", "Ge", "Ge", "La", "Pt", "Ge", "La", "Ge", "Ge", "Ge", "La", "Pt", "Ge", "Pt", "Pt", "Pt", "Pt", "Pt", "Ge", "La", "La", "La", "Pt", "Pt", "Pt", "Pt", "Pt", "Pt", "La", "La", "La", "Pt", "Pt", "Pt", "Pt", "Pt", "Pt", "La", "La", "La", "Pt", "Pt", "Pt", "Pt", "Pt", "Pt", "La", "La", "La", "Pt", "Pt", "Pt", "Pt", "Pt", "Pt", "La", "La", "La"], "cartesian_positions_angstrom": [[-0.56, 5.643, -17.148], [-13.955, 5.569, -16.998], [-3.212, 5.553, -17.065], [-8.533, 5.608, -16.85], [-5.864, 5.546, -16.869], [-11.301, 5.668, -16.753], [-1.882, 2.798, -15.706], [-7.028, 2.921, -15.391], [-12.74, 2.833, -15.149], [-15.391, 1.324, -15.143], [-4.418, 1.404, -15.118], [-15.435, 4.341, -15.099], [-9.726, 1.432, -14.886], [-9.818, 4.231, -14.795], [-4.365, 4.448, -14.835], [-11.671, 0.147, -14.115], [-15.652, 2.813, -13.216], [-4.121, 2.67, -13.08], [-2.027, 5.447, -12.811], [-9.729, 2.698, -12.732], [-8.133, 5.708, -12.754], [-14.324, 5.595, -12.586], [-5.214, 5.072, -12.45], [-11.484, 4.28, -12.198], [-1.82, 2.558, -12.286], [-6.41, 2.778, -12.063], [-13.318, 2.665, -12.021], [-11.953, 5.619, -10.173], [-4.083, 0.08, -10.134], [-9.976, 1.435, -10.19], [-0.079, 5.632, -10.13], [-2.002, 1.523, -10.046], [-6.13, 1.455, -9.977], [-13.995, 1.415, -9.936], [-7.998, 5.504, -9.921], [-4.035, 4.305, -8.092], [-10.024, 2.796, -8.094], [-0.003, 4.289, -8.07], [-11.976, 4.288, -8.067], [-2.033, 2.876, -8.014], [-14.01, 2.895, -8.0], [-6.02, 2.867, -7.986], [-8.05, 4.214, -7.919], [-14.047, 1.419, -6.02], [-10.033, 1.419, -6.02], [-6.02, 1.419, -6.02], [-2.007, 1.419, -6.02], [-12.04, 0.0, -6.02], [-8.027, 0.0, -6.02], [-4.013, 0.0, -6.02], [0.0, 0.0, -6.02], [-12.04, 4.257, -4.013], [-8.027, 4.257, -4.013], [-4.013, 4.257, -4.013], [0.0, 4.257, -4.013], [-10.033, 2.838, -4.013], [-6.02, 2.838, -4.013], [-2.007, 2.838, -4.013], [-14.047, 2.838, -4.013], [-10.033, 1.419, -2.007], [-6.02, 1.419, -2.007], [-2.007, 1.419, -2.007], [-14.047, 1.419, -2.007], [-8.027, 0.0, -2.007], [-4.013, 0.0, -2.007], [0.0, 0.0, -2.007], [-12.04, 0.0, -2.007], [-8.027, 4.257, 0.0], [-4.013, 4.257, 0.0], [0.0, 4.257, 0.0], [-12.04, 4.257, 0.0], [-6.02, 2.838, 0.0], [-2.007, 2.838, 0.0], [-14.047, 2.838, 0.0], [-10.033, 2.838, 0.0], [-6.02, 1.419, 2.007], [-2.007, 1.419, 2.007], [-14.047, 1.419, 2.007], [-10.033, 1.419, 2.007], [-4.013, 0.0, 2.007], [0.0, 0.0, 2.007], [-12.04, 0.0, 2.007], [-8.027, 0.0, 2.007], [-4.013, 4.257, 4.013], [0.0, 4.257, 4.013], [-12.04, 4.257, 4.013], [-8.027, 4.257, 4.013], [-2.007, 2.838, 4.013], [-14.047, 2.838, 4.013], [-10.033, 2.838, 4.013], [-6.02, 2.838, 4.013], [-2.007, 1.419, 6.02], [-14.047, 1.419, 6.02], [-10.033, 1.419, 6.02], [-6.02, 1.419, 6.02], [0.0, 0.0, 6.02], [-12.04, 0.0, 6.02], [-8.027, 0.0, 6.02], [-4.013, 0.0, 6.02], [-3.952, 4.223, 7.971], [-10.13, 2.984, 7.957], [-8.066, 4.271, 8.045], [-13.923, 2.767, 8.046], [-15.998, 4.174, 8.117], [-6.022, 2.841, 8.077], [-12.138, 4.479, 8.095], [-1.991, 2.736, 8.125], [-13.058, 0.988, 9.663], [-4.09, 5.471, 10.041], [-10.414, 1.572, 9.948], [-6.142, 1.32, 10.096], [-8.473, 0.073, 10.0], [-16.132, 4.924, 10.473], [-2.713, 1.847, 10.468], [-12.036, 4.106, 11.204], [-14.383, 0.7, 11.66], [-15.039, 3.078, 11.694], [-6.42, 4.286, 11.776], [-9.265, 2.502, 12.019], [-0.815, 1.398, 12.218], [-4.78, 1.654, 12.356], [-2.543, 4.368, 12.512], [-9.32, 5.035, 12.232], [-13.986, 4.663, 13.495], [-0.21, 3.103, 14.063], [-5.116, 0.111, 14.174], [-5.117, 3.139, 14.233], [-16.196, 0.168, 14.177], [-10.508, 2.965, 14.118], [-10.541, 5.61, 14.31], [-13.258, 1.86, 14.464], [-7.779, 1.655, 14.726], [-2.636, 1.571, 15.165], [-14.589, 4.452, 15.96], [-9.206, 4.604, 16.147], [-6.563, 4.508, 16.102], [-3.895, 4.468, 16.271], [-11.946, 4.524, 16.074], [-1.238, 4.412, 16.235], [-15.853, 1.619, 16.977], [-10.631, 1.702, 17.017], [-5.291, 1.644, 17.171], [-13.352, 3.051, 17.963], [-7.894, 3.068, 18.017], [-2.524, 3.025, 18.16], [-13.351, 0.222, 17.997], [-7.854, 0.252, 18.066], [-2.513, 0.231, 18.154], [-15.958, 4.453, 19.033], [-10.636, 4.528, 18.895], [-5.2, 4.486, 19.065], [-11.945, 1.69, 19.865], [-6.584, 1.682, 20.07], [-1.235, 1.626, 20.126], [-14.613, 1.636, 20.038], [-9.272, 1.675, 19.938], [-3.911, 1.645, 20.054], [-13.319, 4.499, 20.988], [-7.93, 4.502, 20.979], [-2.559, 4.505, 21.163], [-10.681, 0.267, 21.839], [-5.209, 0.254, 22.031], [-15.954, 0.229, 22.062], [-10.64, 3.085, 21.818], [-5.167, 3.081, 22.023], [-15.968, 3.04, 22.04], [-13.283, 1.667, 22.949], [-7.867, 1.665, 22.904], [-2.599, 1.7, 23.185]]}}, {"contact_face": "(100)", "contact_strains_percent": [2.6, -3.2], "area_angstrom2": 91.1, "formula": "Ge101La23Pt43", "electron_barrier_eV": 0.38, "hole_barrier_eV": 0.27, "interface_energy_J_per_m2": 0.49, "k_mesh": [4, 2, 1], "largest_force_eV_per_angstrom": 0.102, "relaxation_settled": true, "thickest_mixed_layer_angstrom": 1.6, "contact_atoms": 66, "contact_atoms_over_3.6_angstrom_from_the_semiconductors": 42, "structure_from_the_learned_potential": {"lattice_angstrom": [[-8.027, 0.0, 0.0], [-4.013, -11.351, 0.0], [4.129, 5.039, 40.017]], "species": ["Pt", "Pt", "Pt", "Pt", "Pt", "Pt", "La", "La", "La", "Pt", "Pt", "Pt", "Pt", "Pt", "Pt", "Pt", "La", "La", "Ge", "Ge", "Ge", "Ge", "Ge", "Ge", "La", "Ge", "Ge", "Ge", "Ge", "Ge", "Ge", "Ge", "Ge", "Ge", "Ge", "Ge", "Ge", "Ge", "Ge", "Ge", "Ge", "Ge", "Ge", "Ge", "Ge", "Ge", "Ge", "Ge", "Ge", "Ge", "Ge", "Ge", "Ge", "Ge", "Ge", "Ge", "Ge", "Ge", "Ge", "Ge", "Ge", "Ge", "Ge", "Ge", "Ge", "Ge", "Ge", "Ge", "Ge", "Ge", "Ge", "Ge", "Ge", "Ge", "Ge", "Ge", "Ge", "Ge", "Ge", "Ge", "Ge", "Ge", "Ge", "Ge", "Ge", "Ge", "Ge", "Ge", "Ge", "Ge", "Ge", "Ge", "Ge", "Ge", "Ge", "Ge", "Ge", "Ge", "Ge", "Ge", "Ge", "Ge", "Ge", "Ge", "Ge", "Ge", "Ge", "Ge", "Ge", "Ge", "Ge", "Ge", "Ge", "La", "Ge", "Ge", "Ge", "Ge", "Ge", "Ge", "Ge", "La", "Pt", "Pt", "Pt", "Pt", "Pt", "Pt", "La", "La", "La", "Pt", "Pt", "Pt", "Pt", "Pt", "Pt", "La", "La", "La", "Pt", "Pt", "Pt", "Pt", "Pt", "Pt", "La", "La", "La", "Pt", "Pt", "Pt", "Pt", "Pt", "Pt", "La", "La", "La", "Pt", "Pt", "Pt", "Pt", "Pt", "Pt", "La", "La", "La"], "cartesian_positions_angstrom": [[-7.679, -8.154, -16.334], [-3.75, -4.286, -16.324], [-9.726, -6.131, -16.244], [-7.639, -0.467, -16.085], [-5.713, -2.414, -16.094], [-5.688, -10.012, -16.103], [-2.699, -1.547, -15.23], [-10.881, -8.841, -15.28], [-7.032, -5.395, -14.812], [-3.957, -6.109, -14.4], [-7.774, -2.494, -14.189], [-1.898, -4.276, -14.21], [-5.749, -8.129, -14.098], [-7.453, -10.296, -13.9], [-5.705, -0.807, -13.732], [-8.57, -7.806, -13.803], [-4.659, -10.771, -12.862], [-4.47, -3.803, -12.639], [-9.697, -9.809, -12.646], [-9.874, -6.217, -12.63], [-1.542, -2.672, -12.306], [-3.625, -0.834, -12.287], [-4.169, -7.432, -12.2], [-7.006, -2.0, -11.79], [-7.264, -8.103, -11.3], [-4.374, -5.707, -10.199], [-6.419, -4.102, -10.157], [-8.448, -5.558, -10.202], [-2.323, -4.042, -10.139], [-9.764, -9.991, -10.098], [-3.711, -0.03, -9.945], [-5.601, -10.101, -9.941], [-7.625, -0.237, -9.95], [-8.054, -7.017, -8.114], [-4.028, -7.032, -8.091], [-10.02, -8.494, -8.096], [-6.018, -2.908, -8.028], [-5.981, -8.517, -8.044], [-2.034, -2.831, -8.014], [-4.019, -1.454, -7.988], [-7.981, -1.5, -7.929], [-10.033, -9.932, -6.02], [-6.02, -9.932, -6.02], [-6.02, -4.257, -6.02], [-2.007, -4.257, -6.02], [-8.027, -5.676, -6.02], [-4.013, -5.676, -6.02], [-8.027, -11.351, -6.02], [-4.013, -11.351, -6.02], [-8.027, -7.095, -4.013], [-4.013, -7.095, -4.013], [-4.013, -1.419, -4.013], [-8.027, -1.419, -4.013], [-6.02, -2.838, -4.013], [-2.007, -2.838, -4.013], [-6.02, -8.514, -4.013], [-10.033, -8.514, -4.013], [-6.02, -4.257, -2.007], [-2.007, -4.257, -2.007], [-6.02, -9.932, -2.007], [-10.033, -9.932, -2.007], [-8.027, -11.351, -2.007], [-4.013, -11.351, -2.007], [-4.013, -5.676, -2.007], [-8.027, -5.676, -2.007], [-4.013, -1.419, 0.0], [-8.027, -1.419, 0.0], [-4.013, -7.095, 0.0], [-8.027, -7.095, 0.0], [-6.02, -8.514, 0.0], [-10.033, -8.514, 0.0], [-2.007, -2.838, 0.0], [-6.02, -2.838, 0.0], [-6.02, -9.932, 2.007], [-10.033, -9.932, 2.007], [-2.007, -4.257, 2.007], [-6.02, -4.257, 2.007], [-4.013, -5.676, 2.007], [-8.027, -5.676, 2.007], [-4.013, -11.351, 2.007], [-8.027, -11.351, 2.007], [-4.013, -7.095, 4.013], [-8.027, -7.095, 4.013], [-8.027, -1.419, 4.013], [-4.013, -1.419, 4.013], [-2.007, -2.838, 4.013], [-6.02, -2.838, 4.013], [-10.033, -8.514, 4.013], [-6.02, -8.514, 4.013], [-2.007, -4.257, 6.02], [-6.02, -4.257, 6.02], [-10.033, -9.932, 6.02], [-6.02, -9.932, 6.02], [-4.013, -11.351, 6.02], [-8.027, -11.351, 6.02], [-8.027, -5.676, 6.02], [-4.013, -5.676, 6.02], [-5.993, -8.415, 7.907], [-8.051, -7.158, 7.948], [-10.108, -8.48, 7.977], [-8.025, -1.444, 8.032], [-4.029, -6.998, 8.071], [-3.99, -1.442, 8.084], [-6.015, -2.887, 8.1], [-1.981, -2.929, 8.14], [-5.983, -9.728, 9.91], [-4.109, -11.307, 9.979], [-8.053, -11.096, 9.97], [-7.944, -5.926, 10.014], [-10.142, -9.734, 10.061], [-6.064, -4.376, 10.118], [-1.874, -4.493, 10.158], [-3.911, -5.937, 10.325], [-3.822, -2.608, 11.486], [-10.666, -7.826, 11.783], [-1.038, -1.299, 11.892], [-7.046, -3.138, 12.147], [-5.817, -8.74, 12.228], [-7.681, -6.92, 12.275], [-7.495, -10.839, 12.409], [-1.951, -4.394, 12.938], [-10.526, -11.312, 12.863], [-9.694, -6.764, 13.8], [-5.452, -10.781, 13.844], [-7.698, -4.88, 13.812], [-3.712, -8.717, 13.796], [-5.582, -2.957, 14.076], [-3.729, -1.044, 14.244], [-4.816, -5.908, 13.697], [-8.358, -9.27, 14.82], [-0.757, -2.19, 14.928], [-11.58, -10.583, 15.883], [-7.515, -6.694, 15.919], [-9.678, -4.96, 15.962], [-5.587, -8.718, 15.929], [-3.63, -3.037, 16.049], [-5.669, -1.15, 16.105], [-10.853, -7.586, 16.671], [-6.442, -4.126, 16.783], [-2.617, -0.12, 16.956], [-7.664, -1.086, 17.939], [-7.663, -8.653, 17.865], [-3.59, -4.904, 17.981], [-9.695, -10.474, 17.897], [-5.578, -6.859, 17.945], [-1.558, -3.038, 17.917], [-4.559, -9.595, 18.889], [-8.634, -5.884, 18.815], [-4.646, -2.086, 18.894], [-7.652, -10.568, 19.841], [-3.596, -6.771, 19.94], [-7.64, -3.017, 19.895], [-1.631, -1.112, 19.866], [-9.62, -8.651, 19.9], [-5.653, -4.937, 19.897], [-6.616, -7.706, 20.896], [-2.596, -4.046, 20.86], [-6.614, -0.163, 20.874], [-3.62, -1.113, 21.831], [-3.637, -8.641, 21.864], [-7.626, -4.902, 21.892], [-5.667, -10.507, 21.823], [-9.593, -6.824, 21.921], [-5.621, -3.02, 21.828], [-8.535, -9.664, 22.858], [-4.639, -5.882, 22.992], [-8.813, -1.968, 22.786]]}, "structure_relaxed_in_r2scan": {"lattice_angstrom": [[-8.027, 0.0, 0.0], [-4.013, -11.351, 0.0], [4.124, 5.088, 39.941]], "species": ["Pt", "Pt", "Pt", "Pt", "Pt", "Pt", "La", "La", "La", "Pt", "Pt", "Pt", "Pt", "Pt", "Pt", "Pt", "La", "La", "Ge", "Ge", "Ge", "Ge", "Ge", "Ge", "La", "Ge", "Ge", "Ge", "Ge", "Ge", "Ge", "Ge", "Ge", "Ge", "Ge", "Ge", "Ge", "Ge", "Ge", "Ge", "Ge", "Ge", "Ge", "Ge", "Ge", "Ge", "Ge", "Ge", "Ge", "Ge", "Ge", "Ge", "Ge", "Ge", "Ge", "Ge", "Ge", "Ge", "Ge", "Ge", "Ge", "Ge", "Ge", "Ge", "Ge", "Ge", "Ge", "Ge", "Ge", "Ge", "Ge", "Ge", "Ge", "Ge", "Ge", "Ge", "Ge", "Ge", "Ge", "Ge", "Ge", "Ge", "Ge", "Ge", "Ge", "Ge", "Ge", "Ge", "Ge", "Ge", "Ge", "Ge", "Ge", "Ge", "Ge", "Ge", "Ge", "Ge", "Ge", "Ge", "Ge", "Ge", "Ge", "Ge", "Ge", "Ge", "Ge", "Ge", "Ge", "Ge", "Ge", "Ge", "Ge", "La", "Ge", "Ge", "Ge", "Ge", "Ge", "Ge", "Ge", "La", "Pt", "Pt", "Pt", "Pt", "Pt", "Pt", "La", "La", "La", "Pt", "Pt", "Pt", "Pt", "Pt", "Pt", "La", "La", "La", "Pt", "Pt", "Pt", "Pt", "Pt", "Pt", "La", "La", "La", "Pt", "Pt", "Pt", "Pt", "Pt", "Pt", "La", "La", "La", "Pt", "Pt", "Pt", "Pt", "Pt", "Pt", "La", "La", "La"], "cartesian_positions_angstrom": [[-7.696, -8.246, -16.275], [-3.745, -4.335, -16.314], [-9.714, -6.148, -16.201], [-7.642, -0.503, -16.032], [-5.704, -2.46, -16.062], [-5.654, -10.024, -16.079], [-2.695, -1.577, -15.208], [-10.86, -8.888, -15.275], [-7.0, -5.416, -14.935], [-3.95, -6.14, -14.384], [-7.743, -2.547, -14.16], [-1.915, -4.301, -14.171], [-5.753, -8.123, -14.083], [-7.479, -10.252, -13.954], [-5.715, -0.72, -13.842], [-8.546, -7.758, -13.764], [-4.66, -10.731, -12.854], [-4.636, -3.716, -12.783], [-9.724, -9.752, -12.64], [-9.852, -6.194, -12.56], [-1.578, -2.677, -12.281], [-3.645, -0.8, -12.326], [-4.116, -7.444, -12.201], [-7.055, -1.997, -11.75], [-7.235, -8.078, -11.296], [-4.329, -5.69, -10.244], [-6.383, -4.061, -10.145], [-8.41, -5.532, -10.181], [-2.299, -4.025, -10.152], [-9.799, -10.018, -10.099], [-3.739, -0.051, -9.965], [-5.626, -10.125, -9.964], [-7.66, -0.27, -9.934], [-8.046, -7.03, -8.108], [-4.024, -7.009, -8.106], [-10.028, -8.493, -8.107], [-6.018, -2.903, -8.01], [-5.961, -8.533, -8.057], [-2.046, -2.835, -8.014], [-4.03, -1.448, -7.986], [-7.994, -1.517, -7.908], [-10.033, -9.932, -6.02], [-6.02, -9.932, -6.02], [-6.02, -4.257, -6.02], [-2.007, -4.257, -6.02], [-8.027, -5.676, -6.02], [-4.013, -5.676, -6.02], [-8.027, -11.351, -6.02], [-4.013, -11.351, -6.02], [-8.027, -7.095, -4.013], [-4.013, -7.095, -4.013], [-4.013, -1.419, -4.013], [-8.027, -1.419, -4.013], [-6.02, -2.838, -4.013], [-2.007, -2.838, -4.013], [-6.02, -8.514, -4.013], [-10.033, -8.514, -4.013], [-6.02, -4.257, -2.007], [-2.007, -4.257, -2.007], [-6.02, -9.932, -2.007], [-10.033, -9.932, -2.007], [-8.027, -11.351, -2.007], [-4.013, -11.351, -2.007], [-4.013, -5.676, -2.007], [-8.027, -5.676, -2.007], [-4.013, -1.419, 0.0], [-8.027, -1.419, 0.0], [-4.013, -7.095, 0.0], [-8.027, -7.095, 0.0], [-6.02, -8.514, 0.0], [-10.033, -8.514, 0.0], [-2.007, -2.838, 0.0], [-6.02, -2.838, 0.0], [-6.02, -9.932, 2.007], [-10.033, -9.932, 2.007], [-2.007, -4.257, 2.007], [-6.02, -4.257, 2.007], [-4.013, -5.676, 2.007], [-8.027, -5.676, 2.007], [-4.013, -11.351, 2.007], [-8.027, -11.351, 2.007], [-4.013, -7.095, 4.013], [-8.027, -7.095, 4.013], [-8.027, -1.419, 4.013], [-4.013, -1.419, 4.013], [-2.007, -2.838, 4.013], [-6.02, -2.838, 4.013], [-10.033, -8.514, 4.013], [-6.02, -8.514, 4.013], [-2.007, -4.257, 6.02], [-6.02, -4.257, 6.02], [-10.033, -9.932, 6.02], [-6.02, -9.932, 6.02], [-4.013, -11.351, 6.02], [-8.027, -11.351, 6.02], [-8.027, -5.676, 6.02], [-4.013, -5.676, 6.02], [-5.988, -8.411, 7.905], [-8.059, -7.156, 7.951], [-10.114, -8.484, 7.973], [-8.031, -1.431, 8.041], [-4.027, -6.987, 8.065], [-3.978, -1.44, 8.082], [-6.021, -2.866, 8.079], [-1.965, -2.94, 8.151], [-5.944, -9.701, 9.926], [-4.112, -11.322, 10.008], [-8.028, -11.056, 9.963], [-7.96, -5.938, 10.029], [-10.145, -9.718, 10.081], [-6.109, -4.361, 10.089], [-1.882, -4.496, 10.193], [-3.948, -5.944, 10.334], [-3.847, -2.61, 11.405], [-10.682, -7.815, 11.791], [-1.092, -1.294, 11.922], [-7.046, -3.168, 12.176], [-5.78, -8.715, 12.23], [-7.63, -6.901, 12.311], [-7.517, -10.823, 12.401], [-1.993, -4.342, 13.003], [-10.541, -11.326, 12.86], [-9.684, -6.79, 13.8], [-5.52, -10.715, 13.909], [-7.726, -4.871, 13.864], [-3.699, -8.74, 13.81], [-5.579, -2.978, 14.09], [-3.731, -1.1, 14.169], [-4.779, -5.89, 13.785], [-8.341, -9.276, 14.829], [-0.752, -2.146, 14.941], [-11.55, -10.611, 15.857], [-7.5, -6.69, 15.94], [-9.696, -4.969, 15.945], [-5.568, -8.75, 15.974], [-3.604, -3.02, 16.047], [-5.625, -1.155, 16.091], [-10.796, -7.64, 16.678], [-6.48, -4.097, 16.803], [-2.618, -0.131, 16.941], [-7.669, -1.084, 17.909], [-7.665, -8.651, 17.883], [-3.606, -4.907, 17.94], [-9.695, -10.489, 17.881], [-5.553, -6.874, 17.945], [-1.552, -3.066, 17.918], [-4.566, -9.607, 18.884], [-8.632, -5.882, 18.796], [-4.641, -2.081, 18.868], [-7.657, -10.587, 19.827], [-3.572, -6.747, 19.912], [-7.629, -3.002, 19.874], [-1.626, -1.115, 19.84], [-9.626, -8.675, 19.896], [-5.653, -4.931, 19.862], [-6.622, -7.714, 20.873], [-2.604, -4.04, 20.823], [-6.6, -0.179, 20.847], [-3.605, -1.145, 21.818], [-3.653, -8.629, 21.819], [-7.625, -4.928, 21.835], [-5.672, -10.517, 21.804], [-9.597, -6.828, 21.903], [-5.638, -3.023, 21.809], [-8.572, -9.653, 22.82], [-4.643, -5.882, 22.977], [-8.772, -1.99, 22.712]]}}], "notes_on_the_results": {"notes": ["at hole barriers under 0.02 eV the Fermi level is inside r²SCAN's own valence band, whose holes may hold the barrier up", "in all of its cells the two crystals have mixed, so the interface isn't abrupt: the barrier there is that of the mixed layer found, and not of the contact's own crystal and face, and the interface energy includes the heat of that reaction, as far as this thin cell and short search let it go", "the search could add or remove atoms at the chemical potentials given, as if from a reservoir, and the interface energy includes what that gained; had the two crystals been their only source, with pure elements left over, the same cells would give 0.69 J/m², or less if those elements reacted in turn"]}, "run_times": ["structure search with the learned potential PET-MAD, 3 runs (82 to 169 atoms): 408 to 1,046 s each on 16 vCPUs (AMD EPYC).", "r²SCAN relaxation in our DFT code, 3 runs (82 to 169 atoms): 211 to 312 s each on 16 vCPUs (Intel Xeon).", "r²SCAN single point in our DFT code (82 atoms): 381 s on 16 vCPUs (AMD EPYC).", "r²SCAN single point in our DFT code, 2 runs (167 to 169 atoms): 104 to 183 s each on 60 vCPUs (AMD EPYC)."]}